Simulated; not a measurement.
{"formula": "LiCdMnCl6", "space_group": "P4_2nm", "property": "relaxed structure and formation energy", "method": {"name": "r²SCAN+U (U = 1.7 eV on Mn)", "program": "dft", "known_error": "On oxides and halides with a U in our tests, it missed measured formation enthalpies by 0.03 eV per atom and volumes by 1% on average. Its competing phases and elements may have used any of our builds. Put on one zero, their energies agreed within 0.13 meV per atom in nine of ten, but about one magnetic run in fifty ended in another state."}, "notes": ["A learned potential took the relaxation's first steps, and DFT finished it. No distortion of lower symmetry was looked for, except any that an order of spins or orbitals brings, so the crystal may be unstable against one.", "The hull is built from a list of measured and predicted phases of these elements, in the same method. Most of those were relaxed by a learned potential and then loosely by DFT, which in a few left the potential's cell as it was.", "The energies of the metals with a U, and of O₂, F₂ and Cl₂, each have a shift that is fitted to measured formation enthalpies.", "A label such as Cl1 counts that element's sites, in the structure's order.", "The formation energy is relative to bcc Li, hcp Cd, Mn's fitted energy and Cl₂'s fitted energy.", "Our list of phases has no other structure of this formula, so none was compared.", "Its gap is called direct or indirect in the zone of the magnetic cell, which is twice as large as the crystal's primitive cell and folds its bands.", "In our tests on five chlorides and bromides, the gap in r²SCAN with a U was up to 1.5 eV too narrow.", "r²SCAN+U can choose the wrong magnetic order, or give one to a crystal that really has none."], "caution": "Some of these results are doubtful; see the notes after them.", "structure": {"cell": {"a": 6.218, "c": 10.839}, "sites": [["Li", "2a", 0, 0, 0], ["Cd", "2a", 0, 0, 0.3191], ["Mn", "2a", 0, 0, 0.6646], ["Cl", "4c", 0.1805, 0.1805, 0.8203], ["Cl", "4c", 0.1838, 0.1838, 0.5093], ["Cl", "4c", 0.202, 0.202, 0.1548]], "relaxed_in": "r²SCAN+U (U = 1.7 eV on Mn)", "before_relaxation": {"source": "a calculated one from the Alexandria database", "space_group": "P4_2nm", "cell": {"a": 6.362, "c": 10.837}, "sites": [["Li", "2a", 0, 0, 0], ["Cd", "2a", 0, 0, 0.318], ["Mn", "2a", 0, 0, 0.6655], ["Cl", "4c", 0.1756, 0.1756, 0.818], ["Cl", "4c", 0.1782, 0.1782, 0.5122], ["Cl", "4c", 0.2002, 0.2002, 0.1545]]}}, "values": {"formation_energy_eV_per_atom": -1.432, "energy_above_hull_meV_per_atom": 42, "band_gap_eV": 0.91, "gap_is_direct": false, "least_direct_gap_eV": 0.94, "density_g_per_cm3": 3.07, "volume_Å3_per_atom": 23.28, "magnetic_order": "antiferromagnetic", "kind_of_order_is_decided_in_this_method": false, "net_moment_μB_per_formula_unit": 0.0, "dimensions_of_bonding": 3, "is_polar": true, "nearest_neighbours_Å": {"Mn–Cl": 2.32, "Li–Cl": 2.44, "Cd–Cl": 2.52}, "neighbours": {"Li": "6 Cl (2 at 2.44, 2 at 2.51 and 2 at 2.78 Å) [LiCl₆ octahedron, uneven bonds, angles 78 to 94°]", "Cd": "6 Cl (2 at 2.52, 2 at 2.62 and 2 at 2.81 Å) [CdCl₆ octahedron, uneven bonds, angles 76 to 97°]", "Mn": "6 Cl (2 at 2.32, 2 at 2.33 and 2 at 2.62 Å) [MnCl₆ octahedron, uneven bonds, angles 86 to 93°]", "Cl1": "1 Mn at 2.32 Å, 1 Li at 2.51 Å and 1 Cd at 2.81 Å", "Cl2": "1 Mn at 2.33 Å, 1 Cd at 2.62 Å and 1 Li at 2.78 Å", "Cl3": "1 Li at 2.44 Å, 1 Cd at 2.52 Å and 1 Mn at 2.62 Å"}, "shortest_distances_of_other_pairs_Å": {"Li–Cd": 3.46, "Li–Mn": 3.64, "Cd–Mn": 3.74}, "lowest_mixture_of_other_formulas": [{"formula": "LiMnCl4", "space_group": "P-1", "share_of_atoms": 0.667, "formation_energy_eV_per_atom": -1.53, "structure_is_from": "Alexandria"}, {"formula": "CdCl2", "space_group": "R-3m", "share_of_atoms": 0.333, "formation_energy_eV_per_atom": -1.362, "structure_is_from": "the Materials Project"}], "energy_above_that_mixture_meV_per_atom": 42}, "notes_on_the_results": {"notes": ["Through its 6 Cl, Li shares edges with 1 Cd and 1 Mn, and corners with 4 Cd and 4 Mn. Through its 6 Cl, Cd shares edges with 1 Li and 1 Mn, and corners with 4 Li and 4 Mn. Through its 6 Cl, Mn shares edges with 1 Li and 1 Cd, and corners with 4 Li and 4 Cd.", "The magnetic order is undecided, since the lowest states are too close to rank with confidence.", "The gap depends on the order: in r²SCAN+U and on the same k-points, another state, with a net moment of 4.0 μB per formula unit, has a gap that is 0.17 eV narrower.", "Occupations of the d shells' natural orbitals, out of 1 for each spin, with U = 1.7 eV on Mn: Mn, majority 1.00 × 3, 0.99, 0.62 and minority 0.24, 0.13, 0.06, 0.05 × 2.", "The electrons with a U may settle in several states, and this is the lowest that a search found in this cell."]}, "run_times": {"relaxation_and_ground_state": ["The learned potential PET-OMat, first guess at the structure, which DFT may not use (18 atoms): 11 s on 4 vCPUs (AMD EPYC).", "r²SCAN+U single point, 7 runs (spin-polarised): from 20 s (18 atoms, 32 k-points, light settings) to 38 s (36 atoms, 16 k-points, light settings) on 4 vCPUs (Intel Xeon), summing to 3.4 min.", "r²SCAN+U single point, 10 runs (spin-polarised): from 15 s (36 atoms, 12 k-points, light settings) to 82 s (36 atoms, 64 k-points) on 16 vCPUs (Intel Xeon), summing to 5.0 min.", "r²SCAN+U search for the lowest filling of the orbitals, 2 runs (spin-polarised, light settings): 10 s (18 atoms, 8 k-points) and 33 s (36 atoms, 4 k-points) on 4 vCPUs.", "r²SCAN+U relaxation, 2 runs (18 atoms, spin-polarised): 21 s (36 k-points, 6 steps) and 24 s (75 k-points, 3 steps) on 16 vCPUs (Intel Xeon).", "r²SCAN+U single point with band energies, 3 runs (36 atoms, 64 k-points, spin-polarised): from 1.7 min (bands at 20 k-points) to 3.0 min (bands at 74 k-points) on 16 vCPUs (Intel Xeon), summing to 7.5 min.", "Together these used 3.8 vCPU-hours."]}}